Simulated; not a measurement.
{"formula": "LaMg2TaN4", "space_group": "Pmn2_1", "property": "band gap", "method": {"name": "HSE06, without phonons or spin–orbit coupling, but for the values that name the coupling", "program": "dft", "known_error": "In our tests on 150 semiconductors to which it gave 1 to 4 eV, HSE06 missed the measured gap by 0.3 eV on average, and was up to about 1 eV too narrow in ionic ones."}, "notes": ["The change that spin–orbit coupling makes to the gap is from HSE06 made self-consistent with it.", "Coordinates of k are in the reciprocal axes of the conventional cell."], "values": {"band_gap_eV": 3.43, "gap_type": "indirect", "valence_top_at": "zone-boundary point k = (0, 0.5, 0)", "conduction_bottom_at": "Γ", "least_direct_gap_eV": 3.71, "least_direct_gap_at": "Γ", "band_gap_with_spin_orbit_eV": 3.42, "least_direct_gap_with_spin_orbit_eV": 3.69}, "structure": {"cell": {"a": 7.399, "b": 5.925, "c": 5.478}, "sites": [["La", "2a", 0, 0.1785, 0], ["Mg", "4b", 0.2493, 0.3316, 0.4849], ["Ta", "2a", 0, 0.8061, 0.4801], ["N", "2a", 0, 0.1348, 0.5342], ["N", "2a", 0, 0.7853, 0.1264], ["N", "4b", 0.2159, 0.6612, 0.6066]], "relaxed_in": "r²SCAN", "starting_structure": "a calculated one from the Alexandria database"}, "ground_state": {"method": "r²SCAN", "program": "dft", "energy_above_hull_meV_per_atom": 15, "band_gap_eV": 2.77, "band_gap_with_spin_orbit_eV": 2.76, "magnetic_order": "none"}, "run_times": {"this_property": ["HSE06 single point with band energies, 2 runs (16 atoms): 22 s (3×3×3 k-mesh, bands at 1 k-point) and 32 s (54 k-points, bands at 6 k-points) on 16 vCPUs (AMD EPYC).", "HSE06+SOC single point with band energies (16 atoms, 3×3×3 k-mesh, bands at 1 k-point): 2.5 min on 16 vCPUs (AMD EPYC).", "Together these used 54 vCPU-minutes."]}}